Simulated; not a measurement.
{"formula": "CaIn2S4", "space_group": "Cccm", "property": "point defect", "of": {"defect": "Ni on In's site"}, "method": {"name": "HSE06 supercell at one k-point, with the atoms held where r²SCAN left them after a search in PBEsol, and corrected for its size", "program": "VASP 6.6.1, with our DFT code for the band gap and the permittivities, and pydefect 0.10.1 for the correction", "known_error": "Twelve levels of V to Ni in five semiconductors, none an oxide or halide, lay 0.2 eV too near the valence band on average and up to 0.75."}, "notes": ["Charges from +3 to −3 were calculated, in a supercell of 56 atoms whose images lie 12.1 Å apart. There, at one mean-value k-point, away from Γ, VASP relaxed 42 defect structures with PBEsol, and then, with r²SCAN, the best at each charge that the defect held. A relaxation stops, often at its first step in the second functional, once it is predicted to gain under 4 meV more in the first or 8 meV in the second, and that gain is counted. One that runs out of steps may have up to 50 meV left. The size correction (after Kumagai and Oba) uses a static permittivity of 10.2 to 14.9 by axis.", "Only the nearest neighbours are listed, so longer bonds may be left out.", "The remaining notes are on the crystal's structure and ground state.", "The gap in r²SCAN is typically 20 to 30% too narrow, by our tests."], "caution": "Some of these results are doubtful; see the notes after them.", "values": {"host_band_gap_eV": 3.11, "stable_charges": null, "transition_levels": [{"charges": "+3/+2", "above_valence_band_eV": 0.08, "below_conduction_band_eV": 3.03}, {"charges": "+2/0", "above_valence_band_eV": null, "below_conduction_band_eV": null}, {"charges": "0/-1", "above_valence_band_eV": 0.62, "below_conduction_band_eV": 2.49}, {"charges": "-1/-2", "above_valence_band_eV": 3.04, "below_conduction_band_eV": 0.07}]}, "structure": {"cell": {"a": 6.544, "b": 10.208, "c": 10.259}, "sites": [["Ca", "4a", 0, 0, 0.25], ["In", "8l", 0.0036, 0.2813, 0], ["S", "8k", 0.25, 0.25, 0.1818], ["S", "8l", 0.2117, 0.9292, 0]], "relaxed_in": "r²SCAN", "starting_structure": "a calculated one from the Open Quantum Materials Database"}, "ground_state": {"method": "r²SCAN", "program": "our DFT code", "energy_above_hull_meV_per_atom": 41, "magnetic_order": "none"}, "notes_on_the_results": {"notes": ["VASP then ran HSE06 on eight of the defect's structures and on the perfect cell, with the atoms held. Those are the states that were stable in r²SCAN or might become so, with any other spin that lay lowest in PBEsol but that neither of the two could hold, and the hybrid hasn't tested any other charge. The valence-band top is the perfect cell's highest level, moved by r²SCAN's step from its k-point to the true top, and the gap of 3.1 eV is HSE06's by our DFT code.", "At a charge of +1 it was run only without spin, between two states that have spin. So a lower state there may have been missed, and the level that skips it isn't settled.", "As the Fermi level rises through the gap, the defect's charge seems to go from +3 to +2, then 0, then −1, then −2. (+3/+2) lies 0.08 eV above the valence-band top and 3.03 eV below the conduction-band bottom. (+2/0) isn't settled, and came out 0.13 eV above the valence-band top and 2.97 eV below the conduction-band bottom. It takes more than one electron at once (negative U), and there the charge +1 lies 0.16 eV higher. (0/−1) lies 0.62 eV above the valence-band top and 2.49 eV below the conduction-band bottom. (−1/−2) lies 3.04 eV above the valence-band top and 0.07 eV below the conduction-band bottom.", "Counting from the valence-band top, the study from r²SCAN's energies, in the same gap, has (+1/0) at 0.34 eV; (0/−1) at 1.09 eV; (−1/−2) at 2.96 eV.", "At a charge of −1, with two unpaired electrons and 87% of the atoms' spin on one Ni, it has 4 S at 2.31 to 2.34 Å, where In had 4 S at 2.43 to 2.57 Å (of which 1 S is now 3.64 Å away), and lies 0.8 Å off the site, and one In atom has moved 0.8 Å towards the defect's site. At a charge of −2, with one unpaired electron and 94% of the atoms' spin on one Ni, it has 4 S at 2.27 to 2.57 Å, where In had 4 S at 2.43 to 2.57 Å (of which 1 S is now 4.01 Å away), and lies 1.0 Å off the site. At a charge of 0, with three unpaired electrons and 67% of the atoms' spin on one Ni, it has 4 S at 2.22 to 2.26 Å, where In had 4 S at 2.43 to 2.57 Å (of which 1 S is now 3.78 Å away), and lies 1.0 Å off the site, and one In atom has moved 0.8 Å towards the defect's site. At a charge of +2, with one unpaired electron and 65% of the atoms' spin on two S, it has 4 S at 2.06 to 2.30 Å, where In had 4 S at 2.43 to 2.57 Å (of which 1 S is now 2.88 Å away), and lies 1.4 Å off the site, and one S atom has moved 2.1 Å towards the defect's site, and two S have formed a bond of 2.07 Å. At a charge of +3, it has 4 S at 2.09 to 2.20 Å, where In had 4 S at 2.43 to 2.57 Å (of which 1 S is now 3.55 Å away), and lies 1.7 Å off the site, and one S atom has moved 2.2 Å towards the defect's site, and two S have formed a bond of 2.07 Å.", "Where Ni has a partly filled d or f shell, its levels are less sure, since its structures and spins come from semilocal functionals, and a hybrid too can misplace such a shell. That near the valence-band top, and at so high a charge, (+3/+2) and (+2/0) may not lie in the gap at all, given the error of the correction for the cell's size. That near the conduction-band bottom, and at so high a charge, (−1/−2) may not lie in the gap at all, given the error of the correction for the cell's size.", "In r²SCAN another spin lay about as low at a charge of +1. The hybrid may not have been run with that spin, so such a charge may be more stable than it seems here.", "HSE06 often makes so wide a gap too narrow, by a few tenths of an eV or, in the widest, by over 2 eV, so levels may lie further from one edge or both than is given, and one just inside the true gap may be missed."]}, "run_times": {"this_property": ["Our DFT code, r²SCAN single point (14 atoms, 32 k-points): 16 s on 4 vCPUs (Intel Xeon).", "Our DFT code, HSE06 single point with band energies (14 atoms, 32 k-points, bands at 4 k-points): 4.3 min on 16 vCPUs (Intel Xeon).", "Our DFT code, r²SCAN single point with band energies (14 atoms, 75 k-points, bands at 4 k-points): 28 s on 4 vCPUs (Intel Xeon).", "Our DFT code, r²SCAN DFPT Γ-point phonons, permittivity and Born charges with their ground state (14 atoms, 48 k-points, further k-points of its own for the field's response): 32 s on 16 vCPUs (AMD EPYC).", "pydefect, finite-size charge corrections, 60 runs: 1 to 4 s each on 4 vCPUs, summing to 2.4 min.", "Its runs, timed or not, include those on the perfect crystal, and the semilocal search for the defect's structures."]}}